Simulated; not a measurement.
{"formula": "C8H9CuF8N4Sb", "space_group": "P4/nmm", "property": "band gap", "method": {"name": "HSE06, without phonons or spin–orbit coupling, but for the values that name the coupling", "program": "dft", "known_error": "In our tests on 44 magnetic insulators of 3d metals, HSE06 missed the measured gap, mostly an edge of absorption, by 0.7 eV on average, and was usually too wide."}, "notes": ["Excitations within a partly filled d shell can absorb light far below this gap.", "That is with the moments along c, and is only an estimate, since a magnet's band edges may be other states in the two methods.", "The remaining notes are on the crystal's structure and ground state.", "r²SCAN+rVV10 can choose the wrong magnetic order, or give one to a crystal that really has none."], "structure": {"origin_choice": 2, "cell": {"a": 9.603, "c": 6.79}, "sites": [["Cu", "2a", 0.75, 0.25, 0], ["Sb", "2c", 0.25, 0.25, 0.4369], ["C", "16k", 0.0326, 0.5694, 0.1649], ["N", "8g", 0.1013, 0.8987, 0], ["H", "2b", 0.75, 0.25, 0.5], ["H", "16k", 0.0607, 0.6248, 0.2976], ["F", "2c", 0.25, 0.25, 0.1586], ["F", "2c", 0.25, 0.25, 0.7157], ["F", "4f", 0.75, 0.25, 0.3333], ["F", "8i", 0.25, 0.0523, 0.4391]], "relaxed_in": "r²SCAN+rVV10", "starting_structure": "a measured one from the Crystallography Open Database"}, "values": {"band_gap_eV": 3.67, "gap_type": "indirect", "valence_top_at": "R", "conduction_bottom_at": "Γ", "least_direct_gap_eV": 3.78, "least_direct_gap_at": "Γ", "band_gap_with_spin_orbit_eV": 3.67, "sizes_of_the_largest_moments_within_atomic_spheres_μB": {"Cu": 0.72}}, "ground_state": {"method": "r²SCAN+rVV10", "program": "dft", "energy_above_hull_meV_per_atom": 200, "band_gap_eV": 1.64, "band_gap_with_spin_orbit_eV": 1.63, "magnetic_order": "antiferromagnetic"}, "notes_on_the_results": {"notes": ["Spin–orbit coupling doesn't change the gap in r²SCAN+rVV10 on this structure, and so is taken not to change HSE06's."]}, "run_times": {"this_property": ["HSE06 single point with band energies (62 atoms, 3×3×3 k-mesh, bands at 5 k-points, spin-polarised): 1.7 min on 32 vCPUs (AMD EPYC)."]}}